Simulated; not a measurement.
{"formula": "AgNiCoF6", "space_group": "C2/c", "property": "Bader charges", "method": {"name": "r²SCAN+U (U = 2.4 eV on Ni and 2.3 eV on Co), with Bader's analysis of the density", "program": "our DFT code", "known_error": "In our tests on over 100 crystals, our DFT code's and VASP's mean charges of an element differed by 0.01 e in the median, and by about 0.3 e at most, in perchlorates, where our DFT code's match a calculation with all the electrons."}, "notes": ["A Bader charge is not an oxidation state: in a salt it's usually smaller, and in an alloy it also counts how the atoms share the space.", "Our own script averages the atoms' charges, and gives any maximum of the density on a bond between two like atoms of a non-metal or metalloid to those atoms.", "The remaining notes are on the crystal's structure and ground state.", "The crystal's structure is within 0.1 Å of space group P-31c.", "In our tests on five chlorides and bromides, the gap in r²SCAN with a U was up to 1.5 eV too narrow. We have tested no fluoride, whose gap may be several eV too narrow.", "r²SCAN+U can choose the wrong magnetic order, or give one to a crystal that really has none.", "With a U, an order of the d orbitals can distort a crystal far more than it really does."], "structure": {"cell": {"a": 5.242, "b": 9.094, "c": 10.004, "beta": 90.52}, "sites": [["Ag", "4a", 0, 0, 0], ["Ni", "4e", 0, 0.3301, 0.25], ["Co", "4e", 0, 0.6653, 0.25], ["F", "8f", 0.1343, 0.4963, 0.8537], ["F", "8f", 0.1761, 0.1882, 0.8547], ["F", "8f", 0.1912, 0.1803, 0.3569]], "relaxed_in": "r²SCAN+U (U = 2.4 eV on Ni and 2.3 eV on Co)", "starting_structure": "a calculated one from the Alexandria database"}, "values": {"mean_charges_e": {"Ag": 0.92, "Ni": 1.49, "Co": 1.93, "F": -0.72}, "mean_basin_volumes_Å3": {"Ag": 19.1, "Ni": 8.9, "Co": 7.5, "F": 13.9}}, "ground_state": {"method": "r²SCAN+U", "program": "our DFT code", "energy_above_hull_meV_per_atom": 35, "magnetic_order": "antiferromagnetic"}, "notes_on_the_results": {"notes": ["The remaining notes are on the crystal's structure and ground state.", "The crystal's relaxation began in space group P-31c with 18 atoms in the primitive cell, and didn't keep that symmetry."]}, "run_times": {"this_property": ["Our DFT code, r²SCAN+U single point with Bader charges (36 atoms, 96 k-points, spin-polarised): 85 s on 16 vCPUs (AMD EPYC)."]}}